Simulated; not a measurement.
{"formula": "Sn7SBr12", "space_group": "R-3", "property": "Bader charges", "method": {"name": "r²SCAN+rVV10, with Bader's analysis of the density", "program": "our DFT code", "known_error": "In our tests on over 100 crystals, our DFT code's and VASP's mean charges of an element differed by 0.01 e in the median, and by about 0.3 e at most, in perchlorates, where our DFT code's match a calculation with all the electrons."}, "notes": ["A Bader charge is not an oxidation state: in a salt it's usually smaller, and in an alloy it also counts how the atoms share the space.", "Our own script averages the atoms' charges, and gives any maximum of the density on a bond between two like atoms of a non-metal or metalloid to those atoms.", "The values leave out spin–orbit coupling.", "The remaining notes are on the crystal's structure and ground state.", "The gap of a halide in r²SCAN+rVV10 is typically 25 to 35% too narrow, by our tests."], "values": {"mean_charges_e": {"Sn": 1.16, "S": -1.07, "Br": -0.59}, "mean_basin_volumes_Å3": {"Sn": 23.2, "S": 28.2, "Br": 39.7}}, "structure": {"cell": {"a": 15.024, "c": 10.425}, "sites": [["Sn", "3a", 0, 0, 0], ["Sn", "18f", 0.0513, 0.1793, 0.3364], ["S", "3b", 0, 0, 0.5], ["Br", "18f", 0.0261, 0.592, 0.1579], ["Br", "18f", 0.0455, 0.1793, 0.8323]], "relaxed_in": "r²SCAN+rVV10", "starting_structure": "a calculated one from the Alexandria database"}, "ground_state": {"method": "r²SCAN+rVV10", "program": "our DFT code", "energy_above_hull_meV_per_atom": 70, "magnetic_order": "none"}, "run_times": {"this_property": ["Our DFT code, r²SCAN+rVV10 single point with Bader charges (20 atoms, 4×4×4 k-mesh): 28 s on 16 vCPUs (Intel Xeon)."]}}